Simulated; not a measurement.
{"formula": "BiMoO4", "space_group": "Cmcm", "property": "Bader charges", "method": {"name": "r²SCAN+U (U = 2.7 eV on Mo), with Bader's analysis of the density", "program": "our DFT code", "known_error": "In our tests on over 100 crystals, our DFT code's and VASP's mean charges of an element differed by 0.01 e in the median, and by about 0.3 e at most, in perchlorates, where our DFT code's match a calculation with all the electrons."}, "notes": ["Sites are numbered by element in the order of the structure's list, and are given only where an element's atoms differ by 0.05 e or more.", "A Bader charge is not an oxidation state: in a salt it's usually smaller, and in an alloy it also counts how the atoms share the space.", "Our own script averages the atoms' charges, and gives any maximum of the density on a bond between two like atoms of a non-metal or metalloid to those atoms.", "Electrons between the atoms, as in an electride, count as an atom's unless the density has a maximum there.", "The values leave out spin–orbit coupling.", "The remaining notes are on the crystal's structure and ground state.", "r²SCAN+U can choose the wrong magnetic order, or give one to a crystal that really has none.", "A U can give moments to a compound with one d electron that really has none, as it does the metal SrVO₃, and VO₂, whose ions really pair."], "caution": "The crystal's structure or ground state is in some doubt; see the notes after the results.", "structure": {"cell": {"a": 3.87, "b": 15.139, "c": 5.595}, "sites": [["Bi", "4c", 0, 0.3076, 0.25], ["Mo", "4c", 0, 0.0834, 0.25], ["O", "4a", 0, 0, 0], ["O", "4c", 0, 0.5907, 0.25], ["O", "8f", 0, 0.1877, 0.0149]], "relaxed_in": "r²SCAN+U (U = 2.7 eV on Mo)", "starting_structure": "a calculated one from the Alexandria database"}, "values": {"mean_charges_e": {"Bi": 2.0, "Mo": 2.68, "O": -1.17}, "charges_of_unlike_sites_e": {"O1": -1.06, "O2": -1.13, "O3": -1.24}, "mean_basin_volumes_Å3": {"Bi": 19.4, "Mo": 9.4, "O": 13.3}}, "ground_state": {"method": "r²SCAN+U", "program": "our DFT code", "energy_above_hull_meV_per_atom": 42, "magnetic_order": "ferromagnetic", "kind_of_order_is_decided_in_this_method": false}, "notes_on_the_results": {"notes": ["The remaining notes are on the crystal's structure and ground state.", "The magnetic order is undecided, since the lowest states are too close to rank with confidence.", "The crystal comes out as a metal with its U, which suits insulators: a U favours moments, and an order of charges or orbitals that would open a gap can be missed."]}, "run_times": {"this_property": ["Our DFT code, r²SCAN+U single point with Bader charges (12 atoms, 648 k-points, spin-polarised): 32 s on 16 vCPUs (AMD EPYC)."]}}